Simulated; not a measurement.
{"formula": "CuSn(NH3)2(OH)6", "space_group": "P-1", "property": "Bader charges", "method": {"name": "r²SCAN+U+rVV10 (U = 3 eV on Cu), with Bader's analysis of the density", "program": "our DFT code", "known_error": "In our tests on over 100 crystals, our DFT code's and VASP's mean charges of an element differed by 0.01 e in the median, and by about 0.3 e at most, in perchlorates, where our DFT code's match a calculation with all the electrons."}, "notes": ["Sites are numbered by element in the order of the structure's list, and are given only where an element's atoms differ by 0.05 e or more.", "A Bader charge is not an oxidation state: in a salt it's usually smaller, and in an alloy it also counts how the atoms share the space.", "Our own script averages the atoms' charges, and gives any maximum of the density on a bond between two like atoms of a non-metal or metalloid to those atoms.", "The values leave out spin–orbit coupling.", "The remaining notes are on the crystal's structure and ground state.", "In our tests on ten oxides and oxychlorides of divalent Cu, the gap in r²SCAN with a U missed measured ones by 0.4 eV on average, and was from 1.0 too narrow to 0.4 too wide.", "r²SCAN+U+rVV10 can choose the wrong magnetic order, or give one to a crystal that really has none."], "caution": "The crystal's structure or ground state is in some doubt; see the notes after the results.", "values": {"mean_charges_e": {"N": -1.18, "H": 0.52, "Cu": 1.17, "Sn": 2.59, "O": -1.28}, "charges_of_unlike_sites_e": {"H1": 0.44, "H2": 0.62, "H3": 0.46, "H4": 0.62, "H5": 0.59, "H6": 0.42, "O1": -1.26, "O2": -1.28, "O3": -1.32}, "mean_basin_volumes_Å3": {"N": 13.9, "H": 2.4, "Cu": 10.5, "Sn": 9.9, "O": 14.9}}, "structure": {"cell": {"a": 4.805, "b": 5.53, "c": 6.551, "alpha": 107.05, "beta": 91.71, "gamma": 93.3}, "sites": [["N", "2i", 0.2549, 0.3109, 0.0531], ["H", "2i", 0.1839, 0.4754, 0.1469], ["H", "2i", 0.2299, 0.6528, 0.6296], ["H", "2i", 0.2885, 0.3383, 0.907], ["H", "2i", 0.3983, 0.9756, 0.2485], ["H", "2i", 0.4261, 0.2945, 0.5438], ["H", "2i", 0.4431, 0.292, 0.1202], ["Cu", "1a", 0, 0, 0], ["Sn", "1b", 0, 0, 0.5], ["O", "2i", 0.2123, 0.8859, 0.2171], ["O", "2i", 0.2474, 0.3303, 0.6091], ["O", "2i", 0.2785, 0.8353, 0.6549]], "relaxed_in": "r²SCAN+U+rVV10 (U = 3 eV on Cu)", "starting_structure": "a measured one from the Crystallography Open Database"}, "ground_state": {"method": "r²SCAN+U+rVV10", "program": "our DFT code", "energy_above_hull_meV_per_atom": 12, "magnetic_order": "antiferromagnetic"}, "notes_on_the_results": {"notes": ["The remaining notes are on the crystal's structure and ground state.", "The lowest calculated mixture of competing phases rests on the fitted energy of Cu, with which that metal's compounds are usually off by 0.1 eV for each of its atoms, and seldom by over 0.3. Alloys and other metal-rich compounds of Cu are left out in r²SCAN+U+rVV10, and one of them might lower the mixture."]}, "run_times": {"this_property": ["Our DFT code, r²SCAN+U+rVV10 single point with Bader charges (44 atoms, 120 k-points, spin-polarised): 51 s on 16 vCPUs (AMD EPYC)."]}}